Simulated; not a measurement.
{"material": "amorphous Ta₅₁Al₄₉ oxide", "nominal_atomic_percent": {"Al": 16.28, "O": 66.78, "Ta": 16.94}, "how_its_cells_were_made": "The learned potential PET-MAD-S 1.6 cooled 6 melts of about 102 atoms (starting temperature 3900 to 4300 K) at 85 to 94 K/ps, with its pressure corrected to DFT's, to 45% of their starting temperature, and then to 300 K in a few ps. VASP, in r²SCAN+rVV10 without spin, then relaxed each glass's atoms and volume at 0 K. Springs kept the hot anions from pairing. So fast a quench leaves more disorder than a real glass has, and the composition may really crystallise or unmix.", "cell": "Number 1 of 6. One cell's values scatter about the glass's.", "atoms_in_the_cell": {"Al": 17, "O": 68, "Ta": 17}, "structure": {"method": "A learned potential's quench, last relaxed in r²SCAN+rVV10 by our DFT code.", "cubic_cell_side_angstrom": 10.981, "positions_angstrom": {"Al": [[1.05, 10.08, 4.77], [2.79, 9.71, 0.4], [7.38, 8.02, 5.95], [9.92, 2.89, 9.5], [2.69, 1.45, 1.34], [6.31, 6.54, 0.04], [9.35, 2.46, 1.12], [0.17, 0.15, 10.76], [9.82, 8.51, 1.24], [9.38, 5.75, 4.35], [8.71, 2.92, 6.22], [6.72, 3.39, 10.31], [1.09, 3.33, 2.34], [10.38, 4.61, 7.14], [5.03, 0.9, 10.26], [5.57, 9.31, 9.91], [7.29, 4.95, 2.11]], "O": [[7.29, 6.68, 9.56], [6.51, 10.48, 7.33], [5.82, 7.1, 6.2], [4.21, 10.3, 10.49], [6.7, 4.78, 0.39], [7.59, 1.03, 4.04], [9.75, 1.92, 5.16], [5.28, 2.24, 3.19], [3.66, 0.37, 2.51], [2.44, 5.76, 4.58], [2.14, 8.31, 10.56], [3.54, 1.84, 10.7], [10.25, 1.64, 10.76], [10.82, 6.71, 4.55], [9.68, 5.68, 8.31], [6.03, 2.01, 0.34], [2.45, 8.79, 7.81], [0.86, 5.85, 10.9], [9.22, 10.8, 8.55], [9.56, 4.47, 5.56], [2.46, 2.41, 2.92], [1.81, 8.67, 3.9], [1.69, 0.09, 0.76], [10.55, 2.41, 2.52], [2.64, 6.42, 1.99], [0.57, 4.98, 2.52], [2.52, 0.09, 4.71], [10.26, 9.82, 0.33], [7.82, 3.14, 1.97], [8.05, 2.37, 9.62], [6.58, 10.78, 9.92], [7.68, 1.53, 6.73], [7.94, 6.57, 5.04], [8.54, 8.79, 2.41], [3.06, 4.89, 10.2], [10.64, 8.24, 8.88], [9.67, 4.03, 0.15], [3.34, 3.28, 8.01], [5.14, 1.79, 5.9], [2.85, 2.98, 5.3], [10.74, 10.61, 3.71], [6.43, 8.48, 0.19], [8.32, 8.05, 7.4], [6.33, 10.62, 1.89], [0.04, 7.43, 1.99], [6.0, 4.02, 8.83], [1.06, 4.74, 6.87], [5.02, 10.89, 4.48], [5.34, 1.53, 8.62], [4.74, 4.56, 6.11], [7.17, 3.94, 6.32], [6.76, 6.72, 1.82], [8.99, 5.44, 2.62], [7.36, 9.53, 5.08], [8.64, 0.91, 1.81], [5.4, 8.52, 3.43], [1.63, 2.93, 0.71], [0.99, 0.0, 9.18], [0.67, 3.35, 9.24], [0.35, 9.89, 6.33], [6.35, 4.82, 3.64], [5.12, 8.47, 8.49], [9.36, 7.11, 0.13], [3.41, 8.95, 1.84], [4.57, 6.78, 10.87], [3.3, 6.23, 7.25], [3.82, 8.74, 5.43], [9.67, 3.11, 7.73]], "Ta": [[5.17, 3.04, 7.49], [3.78, 9.57, 3.57], [3.76, 1.59, 4.28], [2.71, 4.72, 6.1], [2.38, 3.25, 9.85], [4.04, 7.92, 7.08], [1.3, 6.86, 3.41], [6.67, 1.47, 2.16], [6.36, 5.33, 5.38], [7.66, 0.62, 8.54], [6.73, 8.67, 2.08], [10.37, 5.66, 0.98], [0.76, 9.5, 8.1], [9.58, 1.03, 3.58], [2.75, 6.62, 0.15], [8.95, 7.22, 8.92], [6.58, 0.2, 5.59]]}}, "density": {"method": "The volume that VASP's r²SCAN+rVV10 gave after the learned potential's quench.", "known_error": "It was 4% from the measured density (root mean square) in 45 oxide glasses and dense films.", "g_per_cm3": 5.8}, "thermal_conductivity": {"method": "Calculated by the harmonic theory of Allen and Feldman, in r²SCAN+rVV10 without spin, by our plane-wave PAW DFT code. That relaxed the cell's atoms again at its volume, to 0.003 eV/Å, and found its force constants by perturbation theory, at 500 eV and Γ. They were interpolated to 4×4×4 wavevectors, with the long-ranged forces of the Born charges. A mode's diffusivity sums its couplings to the others by the heat flux, and we gave that sum's delta function a Gaussian's standard deviation of 1.2 meV, which is four spacings of the lower half of the modes. The modes have Bose–Einstein statistics, and the structure is frozen at every temperature. Anharmonicity, the long free paths of sound waves, any electrons' heat and a film's interfaces are left out.", "known_error": "It usually reads low, and it failed its check on films. For about 55 bulk oxide glasses at room temperature, it gave a median 0.8 of the measured value, and 0.65 to 1.1 for eight in ten. About a quarter of those were measured as diffusivities, which we multiplied by our own heat capacities. For 19 oxide and nitride films the median was 0.8 too, but that range was 0.5 to 1.6, and it predicted the changes between one laboratory's films no better than assuming none. In–Zn and In–Ga–Zn oxides read 0.45 to 0.75, and no oxide of Hf or Zr could be checked. Other temperatures are nearly unchecked, and the cold values can be much lower still, as Si₃N₄'s was at 100 K.", "at_300_k_w_per_m_k": 0.782, "along_x_y_and_z_at_300_k_w_per_m_k": [0.795, 0.77, 0.782], "by_temperature_w_per_m_k": {"100 K": 0.367, "150 K": 0.521, "200 K": 0.634, "250 K": 0.719, "300 K": 0.782, "400 K": 0.867, "500 K": 0.917, "600 K": 0.949}}, "dielectric_response": {"method": "Perturbation theory in r²SCAN+rVV10 by our DFT code, on a shifted 2×2×2 mesh, with the ions' part from the harmonic modes at Γ. One soft mode can dominate that part in a cell.", "known_error": "These weren't themselves checked against measurements. In 356 oxide cells both constants were a median 2% above those of a method in VASP, whose static constant erred by about 25% against measured oxides. That one was 1.6 to 1.8 times too high for five of nine films with much La or Zr, and only 0.4 to 0.6 of the four highest measured constants, those of Nb₂O₅, SrTa₂O₆, LaLuO₃ and a bismuth borate.", "electronic_dielectric_constant": 3.5, "static_dielectric_constant": 11.2, "mean_born_charges_e": {"Al": 3.13, "O": -2.14, "Ta": 5.42}}, "run_times": ["r²SCAN+rVV10 relaxation, perturbation theory with a field and Allen–Feldman sums in our DFT code (102 atoms): 500 s on 16 vCPUs (AMD EPYC)."]}